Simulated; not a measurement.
{"series": "Cu(cyclo[CCHCHCHCH])(P(CH3)3)*, on the clean faces of conductors", "what_changes": "the face", "about": "These values are gathered from the members' own records, and the series may have further members that aren't given here. A pair of members is compared in the methods that have both. The methods disagree on it if two put it in opposite orders, each by more than any stated margin, and it's otherwise too close to tell if one is within that margin. Signs are counted likewise. A percentage is null where the mean size is within the margin. Agreement between methods doesn't show that they're right.", "quantities": [{"quantity": "the energy of Cu(solid) + 8 CH4(g) + PH3(g) → Cu(cyclo[CCHCHCHCH])(P(CH3)3)* + 11 H2(g), in eV", "methods_and_checks": ["Plane-wave PAW DFT. rev-vdW-DF2 made the structures and vibrations, from starts that learned potentials proposed, and r²SCAN+rVV10, optB88-vdW and RPBE are single points on those structures. optB88-vdW is close kin to rev-vdW-DF2, so their agreement shows little, and RPBE has no dispersion, so it binds large fragments too weakly. A star marks what is adsorbed. Each fragment is alone in its cell on a clean face, where a film that grows is crowded and rough. Energies are electronic, with no zero-point energy unless they say so. Against 9 binding energies of H, O and small molecules on Ru, Rh and Ir, derived from measurements, the mean absolute error was 0.33 eV (29% of the mean size) in rev-vdW-DF2, 0.49 (43%) in r²SCAN+rVV10, 0.33 (29%) in optB88-vdW and 0.29 (25%) in RPBE. In rev-vdW-DF2, all of them were too strong. RPBE's error is mostly that of NH₃ and two alkanes, which it binds too weakly or not at all. In rev-vdW-DF2, 7 differences between them of over 0.2 eV (0.61 on average) were 25% off, and 100% had the right sign. So rev-vdW-DF2 missed our pass mark (0.2 eV and 25%, with differences under 50% off and 85% right in sign). Trends between faces are barely tested. No measured case had a halogen, a precursor or a large ligand, or was on Mo or a compound. In all 26 whole reactions that were checked against tabulated enthalpies (of metal halides, carbonyls and RuO₄), all four methods put the way from the gaseous precursor to the film too far uphill, by a mean 1.6 to 1.9 eV a molecule (47% to 57% of the mean size). Their spread doesn't show this error, and how it's shared among the steps is unknown."], "members": [{"member": "Cu(111)", "note": "It has a ring that lies on the slab, and holds its Cu by only one carbon, so it's well on the way to splitting.", "rev-vdW-DF2": 6.26, "r²SCAN+rVV10": 6.67, "optB88-vdW": 6.16, "RPBE": 9.0}, {"member": "η₂-CuAl(001)", "rev-vdW-DF2": 5.54, "r²SCAN+rVV10": 6.34, "optB88-vdW": 5.35, "RPBE": 7.93}, {"member": "θ-CuAl₂(001)", "note": "In DFT 2 of its 5 starts didn't stay whole, and the lowest of those became Cu(P(CH3)3)* + cyclo[CCHCHCHCH]*, so this minimum may be a high and short-lived one, whose energy is no guide to how strongly the face binds it.", "rev-vdW-DF2": 5.66, "r²SCAN+rVV10": 6.34, "optB88-vdW": 5.54, "RPBE": 7.91}, {"member": "θ-CuAl₂(101)", "rev-vdW-DF2": 6.11, "r²SCAN+rVV10": 6.79, "optB88-vdW": 5.99, "RPBE": 8.26}], "agreement": {"margin": 0.05, "all methods but RPBE": {"on_each_member's_sign": {"agree": 4, "disagree": 0}, "on_each_pair's_order": {"agree": 4, "disagree": 1, "too_close_to_tell": 1}}, "all methods": {"on_each_member's_sign": {"agree": 4, "disagree": 0}, "on_each_pair's_order": {"agree": 4, "disagree": 1, "too_close_to_tell": 1}}, "r²SCAN+rVV10 against rev-vdW-DF2": {"on_each_member's_sign": {"agree": 4, "disagree": 0}, "on_each_pair's_order": {"agree": 4, "disagree": 1, "too_close_to_tell": 1}, "mean_difference": 0.642, "mean_absolute_difference_as_percent_of_the_mean_size": 10.9, "mean_absolute_difference_in_changes_between_members_as_percent_of_their_mean_size": 44.8}, "optB88-vdW against rev-vdW-DF2": {"on_each_member's_sign": {"agree": 4, "disagree": 0}, "on_each_pair's_order": {"agree": 6, "disagree": 0}, "mean_difference": -0.133, "mean_absolute_difference_as_percent_of_the_mean_size": 2.2, "mean_absolute_difference_in_changes_between_members_as_percent_of_their_mean_size": 10.3}, "RPBE against rev-vdW-DF2": {"on_each_member's_sign": {"agree": 4, "disagree": 0}, "on_each_pair's_order": {"agree": 5, "disagree": 0, "too_close_to_tell": 1}, "mean_difference": 2.38, "mean_absolute_difference_as_percent_of_the_mean_size": 40.4, "mean_absolute_difference_in_changes_between_members_as_percent_of_their_mean_size": 73.2}}}]}